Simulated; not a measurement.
{"formula": "KNa2VBr6", "space_group": "R3", "property": "refractive index and optical absorption", "method": {"name": "r²SCAN+U+rVV10 by independent particles, moved to HSE06's gap, without excitons, local fields, phonons or spin–orbit coupling", "program": "dft", "known_error": "We have no test on magnets, and in our tests on 54 other crystals with direct gaps over 1.2 eV, it missed the refractive index measured below the gap by 3% on average."}, "notes": ["In a magnet one shift for all transitions is crude, and those within an ion's own shell, which colour many such crystals, are missing.", "The onsets share the error of HSE06's gap. In our tests on 44 magnetic insulators of 3d metals, HSE06 missed the measured gap, mostly an edge of absorption, by 0.7 eV on average, and was usually too wide.", "Coordinates of k are in the reciprocal axes of the conventional cell.", "The remaining notes are on the crystal's structure and ground state.", "In our tests on five chlorides and bromides, the gap in r²SCAN with a U was up to 1.5 eV too narrow.", "r²SCAN+U+rVV10 can choose the wrong magnetic order, or give one to a crystal that really has none."], "caution": "The crystal's structure or ground state is in some doubt; see the notes after the results.", "values": {"refractive_index_at_long_wavelengths": 1.78, "electronic_permittivity": 3.17, "refractive_index_at_589_nm": 1.84, "refractive_index_at_589_nm_by_polarisation": {"across c": 1.83, "along c": 1.84}, "birefringence_at_long_wavelengths": 0.004, "birefringence_at_589_nm": 0.009, "abbe_number": 15, "onset_of_direct_absorption_at_1_per_μm_eV": 2.87, "onset_above_band_gap_eV": 0.13, "onset_of_direct_absorption_at_10_per_μm_eV": 4.67, "direct_absorption_at_589_nm_per_μm": 0, "efficiency_of_an_ideal_solar_cell_0.5_μm_thick_by_direct_absorption_percent": 5.3}, "structure": {"cell": {"a": 7.25, "c": 19.616}, "sites": [["K", "3a", 0, 0, 0], ["Na", "3a", 0, 0, 0.189], ["Na", "3a", 0, 0, 0.7041], ["V", "3a", 0, 0, 0.5119], ["Br", "9b", 0.0398, 0.3691, 0.1064], ["Br", "9b", 0.0628, 0.6887, 0.2575]], "relaxed_in": "r²SCAN+U+rVV10 (U = 1 eV on V)", "starting_structure": "a calculated one from the Alexandria database"}, "ground_state": {"method": "r²SCAN+U+rVV10", "program": "dft", "energy_above_hull_meV_per_atom": 49, "magnetic_order": "ferromagnetic", "kind_of_order_is_decided_in_this_method": false}, "notes_on_the_results": {"notes": ["Every transition is moved up by 1.32 eV, which makes the least direct gap 2.86 eV, as in HSE06. The band gap in HSE06 is 2.74 eV, and without phonons nothing is absorbed between the two.", "The transition across r²SCAN+U+rVV10's least direct gap, at the zone-boundary point k = (0.5, 0, 0.5), is forbidden or nearly so: its Kane energy 2|p|²/m is under 0.01 eV. No transition at that point up to 3.0 eV higher has a mean Kane energy of 1 eV.", "The polarisations' onsets lie close together: their spread, from where one reaches 1 per μm to where all do, is 0.02 eV.", "Up to 10 eV, the mean ε₂, smoothed by 0.1 eV, has peaks of 0.73 at 3.6 eV, 2.0 at 5.1 eV, 2.9 at 6.3 eV and 1.9 at 7.7 eV.", "Sunlight (AM1.5G) offers 3.6 mA/cm² above the band gap of 2.74 eV, of which a film 500 nm thick on a mirror, with no reflection at its front, absorbs 2.4 by direct transitions. With only the radiative loss of a perfect absorber with that gap, a film's efficiency would be 5.3%.", "The remaining notes are on the crystal's structure and ground state.", "The magnetic order is undecided, since the lowest states are too close to rank with confidence. The spins lie 7.3 Å or more apart and hardly couple, so they would be paramagnetic at all but the lowest temperatures.", "The gap depends on the order: in r²SCAN+U+rVV10 and on the same k-points, another state, with opposed spins and no net moment, has a gap that is 0.11 eV wider."]}, "run_times": {"this_property": ["HSE06 single point with band energies (10 atoms, 3×3×3 k-mesh, bands at 4 k-points, spin-polarised): 63 s on 16 vCPUs (Intel Xeon).", "r²SCAN+U+rVV10 single point with independent-particle optics (10 atoms, 200 k-points, 100 bands, k·p interpolation between the k-points, spin-polarised): 44 s on 16 vCPUs (Intel Xeon).", "r²SCAN+U+rVV10 single point with independent-particle optics (10 atoms, 200 k-points, 1 k-point for the optics, 25 empty bands, spin-polarised): 78 s on 16 vCPUs (Intel Xeon).", "Together these used 49 vCPU-minutes."]}}